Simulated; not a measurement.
{"step": "Ti(CH3)2* → Ti(CH2)(CH3)* + H*", "face": "TiSi(210)", "about": "Part of a network of reactions for the thermal atomic layer deposition of TiSi on itself. The slab was cut from the crystal at rev-vdW-DF2's lattice (a = 6.520, b = 3.632, c = 4.994 Å), and is 8.2 Å thick, with its lowest 56% of atoms held and Si outermost. In rev-vdW-DF2 it had the lowest surface energy of 38 endings of 9 low-index faces that aren't polar, each in its smallest cell, at chemical potentials midway between those of the film's equilibria with its two neighbouring solids. In rev-vdW-DF2's tests of this slab with Cl, CO and an adatom, a finer k-mesh than the energies' moved an energy of adsorption by up to 0.005 eV (0.3%), a wider cell (where the site was the same) by 0.006 eV (0.4%), and more held layers by 0.03 eV (1.6%), where the percentages are of those energies' mean size.", "method": "Plane-wave PAW DFT in our DFT code. rev-vdW-DF2 made the structures and vibrations, from starts that learned potentials proposed, and r²SCAN+rVV10, optB88-vdW and RPBE are single points on those structures. optB88-vdW is close kin to rev-vdW-DF2, so their agreement shows little, and RPBE has no dispersion, so it binds large fragments too weakly. A star marks what is adsorbed. Each fragment is alone in its cell on a clean face, where a film that grows is crowded and rough. Energies are electronic, with no zero-point energy unless they say so. The slab is Ti32Si32, with its lowest 36 atoms held, in a cell of 0.97 nm² by 25 Å, with a dipole correction. Its k-mesh is 2×2 shifted for structures and 3×3 shifted for energies, which are extrapolated from a Gaussian smearing of 0.2 eV. Each energy had a search for lower electronic states. rev-vdW-DF2's also tested for a magnet, and the other methods have spin only where it found one. Wavenumbers are with the slab held still, so by the reduced mass the stretch of a bond to one of its atoms is too low, by up to about half where that atom is much the lighter. Reactants and products are each at their lowest found, and apart, from runs that aren't among those timed here. Atoms count as bonded within 1.22 times the sum of their covalent radii plus 0.1 Å, and hollows of different stacking aren't told apart.", "search": "The learned potential PET-MAD began 18 scans and 40 guesses with the bonds half made, and refined the lowest, which it also tried at 24 other places. Another learned potential climbed from 32 copies of the lowest tops. DFT tried 3 of the lowest paths, and a lower one may exist. Moves between sites and conformers are taken to be faster than the step. One calculator jumped between all these structures, which is the likely cause of any warning on its trajectory's energy.", "known_errors": ["Against 15 barriers of small molecules on Ru, Rh, Ir and NiAl, derived from measurements (three are those of functionals that match molecular beams, one of them RPBE), the mean absolute error was 0.41 eV (46% of the mean size) in rev-vdW-DF2, 0.50 (55%) in r²SCAN+rVV10, 0.35 (39%) in optB88-vdW and 0.16 (18%) in RPBE. On average rev-vdW-DF2 put the 7 from the gas 0.56 eV (77%) too low, the 5 splittings on the surface 0.29 eV (31%) too low and the 3 recombinations 0.28 eV (22%) too high. In rev-vdW-DF2, 29 differences between them of over 0.2 eV (0.87 on average) were 58% off, and 86% had the right sign. So rev-vdW-DF2 missed our pass mark (0.2 eV and 25%, with differences under 50% off and 85% right in sign). RPBE met it. Trends between faces are barely tested. No measured case had a halogen, a precursor or a large ligand, or was on Mo or a silicide.", "In all 26 whole reactions that were checked against tabulated enthalpies (of metal halides, carbonyls and RuO₄), all four methods put the way from the gaseous precursor to the film too far uphill, by a mean 1.6 to 1.9 eV a molecule (47% to 57% of the mean size). Their spread doesn't show this error, and how it's shared among the steps is unknown.", "A random 162 steps were searched again on PET-MAD alone, about three times as hard and from another seed. In rev-vdW-DF2 its top was over 0.1 eV lower (about 14% of a typical barrier) in 24, and that much higher in 11. Only 10 of the lower ones were converged saddles that lead to the products, and those were at most 0.5 eV lower.", "As a test of the program alone, VASP made r²SCAN+rVV10 single points on the same structures for 1099 steps of smaller fragments without spin. Its barriers differed from our DFT code's by a mean 0.004 eV (0.6% of their mean size), and by at most 0.03."], "outcome": "The top is a saddle that was converged on DFT's forces, with a negative curvature along its mode. DFT relaxations from its two sides gave the structures before and after it. Those could stop at 0.05 eV/Å, so either may be a shelf and no true minimum.", "top_above_the_reactants_eV": {"rev-vdW-DF2": 1.05, "r²SCAN+rVV10": 1.09, "optB88-vdW": 1.08, "RPBE": 1.13, "range": "0.08 eV, 7% of their mean size (0.04 eV without RPBE)"}, "reaction_energy_eV": {"rev-vdW-DF2": 0.33, "r²SCAN+rVV10": 0.41, "optB88-vdW": 0.42, "RPBE": 0.64, "range": "0.31 eV, 69% of their mean size (0.09 eV without RPBE)", "signs": "agree"}, "rates": {"about": "By transition-state theory, at kT/h over the highest in free energy of the top and the two sides, with no tunnelling, diffusion or count of equivalent paths. Where two fragments meet, a constant is per site, and is to be multiplied by both coverages. The adsorbate's atoms vibrate harmonically on a rigid slab, with imaginary modes and those under 50 cm⁻¹ raised to that, which understates the entropy of what is loosely bound.", "°C": [200, 300, 400], "forward": {"rev-vdW-DF2_zero_point_change_to_the_top_eV": -0.16, "rev-vdW-DF2_prefactor_over_the_top_at_300_°C_per_s": "7.5e+12", "log10_rate_constant_per_s": {"rev-vdW-DF2": [3.3, 5.1, 6.3], "r²SCAN+rVV10": [2.9, 4.7, 6.0], "optB88-vdW": [3.1, 4.8, 6.1], "RPBE": [2.5, 4.3, 5.7], "range": [0.8, 0.8, 0.6], "range_without_RPBE": [0.4, 0.4, 0.3]}}, "backward": {"rev-vdW-DF2_zero_point_change_to_the_top_eV": -0.05, "rev-vdW-DF2_prefactor_over_the_top_at_300_°C_per_s": "3.8e+13", "log10_rate_constant_per_s": {"rev-vdW-DF2": [6.4, 7.7, 8.6], "r²SCAN+rVV10": [6.8, 8.0, 8.9], "optB88-vdW": [7.0, 8.2, 9.1], "RPBE": [8.8, 9.7, 10.3], "range": [2.4, 2.0, 1.7], "range_without_RPBE": [0.6, 0.5, 0.5]}}}, "in_rev-vdW-DF2": {"apart": {"Ti(CH3)2*": "Ti to 2 Si and 3 Ti; C to 1 Ti (×2)", "Ti(CH2)(CH3)*": "Ti to 2 Si and 3 Ti; C to 1 Si and 2 Ti; H to 1 Ti; C to 1 Ti", "H*": "H to 1 Si and 2 Ti"}, "along_the_path": {"before": {"eV_against_the_top_on_the_structures_mesh": -1.06, "parting_C2–H4_Å": 1.12, "bonded": "Ti to 2 Si and 3 Ti; C to 1 Ti (×2)"}, "top": {"eV_against_the_top_on_the_structures_mesh": 0.0, "parting_C2–H4_Å": 1.76, "bonded": "Ti to 2 Si and 3 Ti; C to 1 Ti (×2); H to 1 Si and 1 Ti"}, "after": {"eV_against_the_top_on_the_structures_mesh": -0.45, "parting_C2–H4_Å": 2.65, "bonded": "Ti to 2 Si and 3 Ti; C to 1 Ti (×2); H to 1 Si and 2 Ti"}}, "at_the_top": {"bonds_to_the_slab_Å": {"Ti1–Si(s)": [2.42, 2.62], "Ti1–Ti(s)": [2.96, 3.0, 3.41], "C2–Ti(s)": [2.25], "H4–Si(s)": [1.78], "H4–Ti(s)": [1.86], "C6–Ti(s)": [2.42]}, "own_bonds_Å": {"Ti1–C2": 2.06, "C2–H3": 1.1, "C2–H5": 1.11, "Ti1–C6": 2.12, "C6–H7": 1.11, "C6–H8": 1.12, "C6–H9": 1.11}, "bader_charge_e": -0.33, "bader_charges_e": {"Ti1": 1.37, "C2": -0.78, "H3": 0.01, "H4": -0.34, "H5": 0.0, "C6": -0.58, "H7": 0.02, "H8": -0.03, "H9": -0.01}, "work_function_eV": {"clean": 4.59, "with_it": 3.98}, "d_band_centre_of_the_bonded_atoms_when_clean_eV": 1.03, "largest_move_of_a_slab_atom_Å": 0.33, "wavenumbers_cm-1": "901i 69 128 137 165 242 249 298 306 318 377 478 497 515 553 803 851 1144 1259 1336 1358 1363 2779 2840 2858 2918 2975", "structure_Å": "Ti1 0.00 0.00 1.43; C2 1.63 -1.15 1.95; H3 2.40 -0.67 2.57; H4 3.05 -1.66 1.05; H5 1.22 -2.04 2.48; C6 -0.51 1.93 2.14; H7 -0.79 3.00 2.07; H8 -1.36 1.45 2.70; H9 0.40 1.90 2.78; Si(s) -0.07 0.07 -0.99; Ti(s) 2.22 1.25 -0.83; Ti(s) -0.57 2.43 -0.22; Ti(s) 1.68 -1.82 -0.20; Si(s) -0.99 -1.97 0.02; Si(s) 3.88 -0.55 -0.08"}}, "run_times": ["a search for a fragment's poses with the learned potential PET-MAD (73 atoms): 954 s on 16 vCPUs (Intel Xeon).", "a search for a step's saddles with the learned potential PET-MAD (73 atoms): 676 s on 16 vCPUs (Intel Xeon).", "rev-vdW-DF2 search for a saddle and its ends in our DFT code, with the learned potential PET-MAD choosing the steps (73 atoms): 458 s on 16 vCPUs (AMD EPYC).", "rev-vdW-DF2 relaxation of a slab in our DFT code (64 atoms): 52 s on 16 vCPUs (Intel Xeon).", "rev-vdW-DF2 single point on a slab in our DFT code, with a search for lower electronic states, 3 runs (64 to 73 atoms): 60 to 394 s each on 16 vCPUs (AMD EPYC, Intel Xeon).", "r²SCAN+rVV10 single point on a slab in our DFT code, with a search for lower electronic states, 2 runs (64 to 73 atoms): 210 to 346 s each on 16 vCPUs (Intel Xeon).", "optB88-vdW single point on a slab in our DFT code, with a search for lower electronic states, 2 runs (64 to 73 atoms): 44 to 72 s each on 16 vCPUs (AMD EPYC, Intel Xeon).", "RPBE single point on a slab in our DFT code, with a search for lower electronic states, 2 runs (64 to 73 atoms): 32 to 34 s each on 16 vCPUs (AMD EPYC, Intel Xeon).", "searches for saddles and their ends with a learned potential, and not DFT (73 atoms): 16 s on one shared H100.", "rev-vdW-DF2 force constants of an adsorbate by finite differences in our DFT code, 2 runs (73 atoms): 291 to 501 s each on 16 vCPUs (AMD EPYC, Intel Xeon)."]}